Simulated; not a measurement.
{"formula": "NbV2Sn", "space_group": "P4/mmm", "property": "relaxed structure and formation energy", "method": {"name": "r²SCAN", "program": "dft", "known_error": "On magnetic metals in our tests, it missed measured formation enthalpies by 0.08 eV per atom and volumes by 2% on average. Its competing phases and elements may have used any of our builds. Put on one zero, their energies agreed within 0.13 meV per atom in nine of ten, but about one magnetic run in fifty ended in another state."}, "notes": ["A learned potential took the relaxation's first steps, and DFT finished it. No distortion of lower symmetry was looked for, except any that an order of spins or orbitals brings, so the crystal may be unstable against one.", "The values with spin–orbit coupling rest on a further run, with no atom moved and the spins started along c. All the others leave it out.", "The hull is built from a list of measured and predicted phases of these elements, in the same method. Most of those were relaxed by a learned potential and then loosely by DFT, which in a few left the potential's cell as it was.", "In our tests the cohesive energies of 22 transition metals missed by 0.4 eV per atom on average, and a compound carries its elements' errors in proportion.", "The states at the Fermi level are averaged over about 0.1 eV.", "The formation energy is relative to bcc Nb, bcc V and grey Sn.", "Our list of phases has no other structure of this formula, so none was compared.", "r²SCAN puts grey tin, the reference for Sn, about 0.1 eV per atom too far below white tin, the metal (against the real difference in Mehl et al., arXiv:2010.07168). So a metal's formation energy can be about 0.1 eV too high for each Sn atom, as our fit to measured intermetallics also finds, with a wide scatter. That changes its energy above the hull only where elemental Sn is a competing phase.", "r²SCAN can give a metal moments that are too large, or that the real one lacks, and can choose the wrong order.", "r²SCAN's large moments on V made several metals' volumes over 5% too large in our tests."], "values": {"formation_energy_eV_per_atom": -0.112, "energy_above_hull_meV_per_atom": 61, "cohesive_energy_eV_per_atom": 4.87, "band_gap_eV": 0.0, "states_at_fermi_level_per_eV_per_atom": 0.49, "unenhanced_sommerfeld_coefficient_mJ_per_K2_per_mol_of_atoms": 1.16, "density_g_per_cm3": 7.67, "volume_Å3_per_atom": 16.96, "magnetic_order": "antiferromagnetic", "kind_of_order_is_decided_in_this_method": true, "net_moment_μB_per_formula_unit": 0.0, "formation_energy_with_spin_orbit_eV_per_atom": -0.112, "band_gap_with_spin_orbit_eV": 0.0, "states_at_fermi_level_with_spin_orbit_per_eV_per_atom": 0.49, "dimensions_of_bonding": 3, "is_polar": false, "nearest_neighbours_Å": {"Nb–V": 2.75, "V–Sn": 2.87}, "neighbours": {"Nb": "8 V at 2.75 Å, 2 Sn at 3.00 Å and 4 Nb at 3.36 Å", "V": "4 Nb at 2.75 Å, 2 V at 2.78 and 3.22 Å and 4 Sn at 2.87 Å", "Sn": "8 V at 2.87 Å, 2 Nb at 3.00 Å and 4 Sn at 3.36 Å"}, "lowest_mixture_of_other_formulas": [{"formula": "V3Sn", "space_group": "Pm-3n", "share_of_atoms": 0.667, "formation_energy_eV_per_atom": -0.147, "structure_is_from": "the Materials Project"}, {"formula": "Nb3Sn", "space_group": "Pm-3n", "share_of_atoms": 0.333, "formation_energy_eV_per_atom": -0.226, "structure_is_from": "the Materials Project"}], "energy_above_that_mixture_meV_per_atom": 61}, "structure": {"cell": {"a": 3.364, "c": 5.997}, "sites": [["Nb", "1a", 0, 0, 0], ["V", "2h", 0.5, 0.5, 0.2317], ["Sn", "1b", 0, 0, 0.5]], "relaxed_in": "r²SCAN", "before_relaxation": {"source": "a calculated one from the Alexandria database", "space_group": "P4/mmm", "cell": {"a": 3.343, "c": 5.978}, "sites": [["Nb", "1a", 0, 0, 0], ["V", "2h", 0.5, 0.5, 0.2294], ["Sn", "1b", 0, 0, 0.5]]}}, "run_times": {"relaxation_and_ground_state": ["The learned potential PET-OMat, first guess at the structure, which DFT may not use (4 atoms): 9 s on 4 vCPUs (AMD EPYC).", "r²SCAN single point, 13 runs: from 7 s (4 atoms, 128 k-points, spin-polarised) to 43 s (8 atoms, 640 k-points, spin-polarised) on 4 vCPUs (Intel Xeon), summing to 3.0 min.", "r²SCAN relaxation, 5 runs (4 atoms, spin-polarised): from 17 s (576 k-points, 5 steps) to 32 s (576 k-points, 6 steps) on 4 vCPUs (Intel Xeon), summing to 1.9 min.", "r²SCAN relaxation, 3 runs (spin-polarised, 6 steps): from 13 s (8 atoms, 288 k-points) to 30 s (4 atoms, 3,150 k-points) on 16 vCPUs (Intel Xeon), summing to 66 s.", "r²SCAN single point, 5 runs (8 atoms, spin-polarised, light settings): from 37 s to 5.5 min (both of those: 360 k-points) on 4 vCPUs (Intel Xeon), summing to 15 min.", "r²SCAN single point with band energies (8 atoms, 640 k-points, bands at 160 k-points, spin-polarised): 16 s on 16 vCPUs (Intel Xeon).", "r²SCAN single point with density of states (8 atoms, 180 k-points, 1,440-point k-mesh for the density of states, spin-polarised): 13 s on 16 vCPUs (Intel Xeon).", "r²SCAN+SOC single point with density of states (8 atoms, 180 k-points, 1,440-point k-mesh for the density of states): 42 s on 16 vCPUs (Intel Xeon).", "Together these used 1.9 vCPU-hours."]}}